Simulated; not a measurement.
{"formula": "Ba3AgZn2", "space_group": "P4/mmm", "property": "optical response and colour of a metal", "method": {"name": "r²SCAN", "program": "dft", "known_error": "In our tests on 21 metals, its reflectance near 633 nm missed the measured one by 4 percentage points in the median, but by 19 to 28 in copper, TiN and AuAl₂, and in an earlier test by 38 in VN."}, "notes": ["The spectrum is that of independent particles, without local fields or spin–orbit coupling. The free electrons' damping isn't calculated, but taken as 0.1 eV. The transitions between bands are smeared by 0.1 eV, and their lifetimes, which would smooth peaks and dips, are left out.", "A reflectance is a flat surface's at normal incidence, and the colour is that of its mirror reflection in daylight. They and ε are means over polarisations. The film is free-standing and has that mean ε, and the sunlight is AM1.5G. The sphere is far smaller than the wavelength, and a value for a range is a mean over photon energy. The dip is the lowest clear local minimum from 390 to 750 nm, and its place is only rough.", "The lowest plasmon is taken as the first energy at which ε₁ rises through zero with an ε₂ under 2, or under 5 if that zero is sharp. The strongest peak of energy loss can lie far higher. Over 8 eV ε₁ often grazes zero, so the plasmon can be many eV wide, and another zero could have counted. Its energy hasn't been tested against measurement."], "values": {"unscreened_plasma_energy_of_free_electrons_eV": 4.02, "least_unscreened_plasma_energy_over_polarisations_eV": 3.71, "polarisation_of_plasmon_and_onset": "across c", "lowest_plasmon_eV": 8.43, "interband_onset_eV": null, "reflectance_percent": {"450 nm": 57, "550 nm": 49, "633 nm": 42, "650 nm": 43}, "permittivity_at_633_nm": {"ε1": -0.52, "ε2": 8.5}, "dip_in_reflectance": {"wavelength_nm": 630, "reflectance_percent": 42}, "interband_ε2": {"0.5 eV": 59, "0.75 eV": 21, "1 eV": 18, "1.25 eV": 16, "1.5 eV": 10, "2 eV": 9.1, "3 eV": 4.7, "5 eV": 3.7}, "plasmonic_quality_−ε1/ε2_at_633_nm": 0.06, "colour_CIELAB": {"L*": 75, "a*": -3, "b*": -8, "C*": 8}, "sunlight_absorbed_by_an_opaque_piece_percent": 40, "daylight_through_a_10_nm_film_percent": 37, "width_of_hyperbolic_range_eV": 0.0, "absorption_of_a_small_sphere_in_water_um2_per_um3": {"400 to 700 nm": 34, "700 to 1350 nm": 10}, "mean_interband_ε2_from_800_to_2500_nm": 21}, "structure": {"cell": {"a": 4.074, "c": 12.311}, "sites": [["Ba", "1a", 0, 0, 0], ["Ba", "2g", 0, 0, 0.3309], ["Ag", "1d", 0.5, 0.5, 0.5], ["Zn", "2h", 0.5, 0.5, 0.1653]], "relaxed_in": "r²SCAN", "starting_structure": "a calculated one from the Alexandria database"}, "ground_state": {"method": "r²SCAN", "program": "dft", "energy_above_hull_meV_per_atom": 37, "magnetic_order": "none"}, "notes_on_the_results": {"notes": ["The free electrons' plasma energy is 4.02 eV (4.2 across c and 3.7 along c). The plasmon is given for light polarised across c, where the crystal conducts best. That polarisation's ε₁ first rises through zero at 1.91 eV, but with an ε₂ of 8.1 that is too damped to count as a plasmon. The lowest zero that is sharp, or has little loss, is the plasmon at 8.43 eV.", "Up to 8 eV, the mean ε₂ of the transitions between bands has local peaks of 12 at 2.3 eV and 6.4 at 4.1 eV. For light polarised across c, the ε₂ of the transitions between bands is already over 1 at 0.3 eV, the lowest energy that is looked at, so no onset is given. A clear window, in which it stays under 1 just above the plasmon, is looked for only where the plasmon lies under 5 eV.", "At 633 nm, by axis, ε is 0.83 + 8.7i across c and −3.2 + 8.2i along c. Depending on the polarisation, it reflects 38% across c and 49% along c, a contrast of 11 points.", "Between 0.5 and 5 eV, a small sphere of it in water absorbs with its most prominent peak at 3.32 eV, where its cross-section for each volume is 79 μm² per μm³ and ε is −1.9 + 3.2i. By 5 eV that cross-section has risen further, to 121. The sphere's plasmon needs ε₁ near −3.5 and a small ε₂.", "From 1.92 eV to 2.13 eV, ε₁ is negative for one polarisation and positive for another, and that is the widest of several such stretches. But to count as hyperbolic it has to be larger in size than ε₂ in both, and no such range is 0.05 eV wide. Within that stretch it comes nearest at 2.00 eV, where ε is 1.4 + 9.7i across c and −2.8 + 8.4i along c."]}, "run_times": {"this_property": ["r²SCAN single point with independent-particle optics (6 atoms, 288 k-points, 109 bands, k·p interpolation between the k-points): 65 s on 4 vCPUs (AMD EPYC)."]}}